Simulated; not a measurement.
{"material": "amorphous SiO₂/largely crystalline HfO₂ with an oxide layer of 75% C and 25% Dy", "family": "dipole layers between amorphous silica and largely crystalline hafnia", "design": {"dopant": "Dy", "codopant": "C", "share": 75}, "added_cations_1e14_per_cm2": {"C": 5.44, "Dy": 1.81}, "method": "Learned potentials made this structure. NEP89 quenched the two films, and PET-MAD relaxed them, and then, with every mass set to 25 u, melted the middle of the stack at 5000 K, held it at 3200 K for 4.5 ps, cooled it to 1400 K in 9 ps and then to 100 K, and relaxed it. r²SCAN in our DFT code at 500 eV (PAW, Γ point, dipole correction) then relaxed it for up to 12 steps, towards 0.12 eV/Å. Atoms tagged 0 stayed where the potentials put them, and those tagged 2 moved as one body. The undoped stacks' and crystalline oxides' values were calculated beforehand in our DFT code, with the same PAW files. A threshold shift is the vacuum step of a blank, which is the same stack with a layer of HfO₂, less this stack's. The learned potential is poor for open 4f shells, so it melted Y in place of Dy, and only the DFT relaxation tells the two apart. There Dy is trivalent, with its 4f electrons held in the core, so their levels are left out of the gap. In trials with C alone, no chain of bonds joined the silica to the hafnia in 12 of 16 cells. The shift of such a cell is that of two separate faces with the oxide between them, and not of a bonded gate stack. About half of the carbon was free CO₂.", "check_against_measurements": "This method missed its check: for six elements, differences between mean shifts were 0.32 V off, where 0.25 was allowed and predicting no change gives 0.44. That supports a large change's direction, and not its size. The other quantities are unchecked. No measured shift was compared for C. Measured with Dy alone, in other stacks: about −0.25 V from a 1 nm cap, of which an unknown share reached the interface (Van Elshocht et al., Journal of Vacuum Science and Technology B 27, 209, 2009).", "limits": "There is no silicon channel, gate metal or fixed charge, and the layer was put at the interface by hand. The potentials have no explicit long-range electrostatics. PET-MAD's energies favour large dipoles more than r²SCAN's do, so it probably exaggerates differences between layers. The slab's free faces can set its gap. The melt's height is fixed by an assumed volume for each oxide, which the added thickness mostly repeats.", "note": "This is one small glass. Its step scatters from glass to glass by 0.6 to 1.2 V, depending on the layer, so only the mean of many is a prediction. A state's shares are as our DFT code divides it among the atoms, and another division would give other shares.", "caution": "Some of these results are doubtful; see the notes after them.", "zero_of_the_shifts": "The blank only adds HfO₂ to HfO₂, which should shift nothing, yet its vacuum step lies 0.26 ± 0.05 V from that of the stack with no layer, for an unknown cause. So the zero of these shifts is unsure by about that much, and those from the blank were mostly more negative than the measured ones.", "r2SCAN": {"vacuum_step_hafnia_less_silica_eV": -2.471, "slab_gap_eV": 1.977, "highest_filled_state_shares": {"O": 0.93, "Si": 0.06, "Hf": 0.0, "C": 0.0, "Dy": 0.0}, "lowest_empty_state_shares": {"O": 0.41, "Si": 0.0, "Hf": 0.57, "C": 0.0, "Dy": 0.01}, "threshold_shift_V": 0.575, "largest_force_left_eV_per_angstrom": 0.268, "dopants": {"C": {"effective_coordination_number": 2.47, "oxygen_bond_angstrom": 1.222, "share_of_its_oxygens_on_Si": 0.2, "share_of_its_oxygens_on_Hf": 0.2}, "Dy": {"effective_coordination_number": 5.91, "oxygen_bond_angstrom": 2.296, "share_of_its_oxygens_on_Si": 0.17, "share_of_its_oxygens_on_Hf": 0.5}}, "Si_O_Si_bridges": 45, "oxygens_on_one_Si": 6, "O_O_bonds": 0}, "structure_from_the_learned_potentials": {"cell_angstrom": [10.5, 10.5, 30.0], "elements": "O O O O Si Si O Si Si Si Si O O Si O O O O Si O O O Si O O O Si Si O Si Si Si Si O O O O Si O O O Si O Si O O O O Si O O O O O O Si Si O Si O O O O O Si O O O O Si O O Hf O O O O O O O O O O O O O O Hf O Hf O Hf O O Hf O O O O O Hf Hf O Hf O O O O O Hf O Hf Hf Hf O Hf O Hf O Hf O O O O O O Hf Hf Hf O Hf O O O Hf Hf Hf O O O O Hf Hf O C O O O O O O O O C O C C Dy Dy O C C O O O O O", "tags": "11100110101111110100100100100100010101110111101110000011010011101010010111211112112221122211221212112121222222211222121212121112221211212112111211111111111111111111111", "positions_angstrom": [[0.916, 4.29, 10.991], [0.768, 6.793, 10.147], [2.287, 7.262, 13.043], [1.158, 9.436, 7.306], [10.282, 9.322, 8.112], [7.444, 7.506, 11.686], [2.577, 1.965, 13.001], [3.871, 9.848, 6.62], [10.047, 3.775, 11.695], [7.702, 5.45, 6.571], [3.925, 0.168, 9.514], [3.842, 6.73, 10.812], [4.389, 5.64, 13.272], [10.308, 7.982, 10.685], [0.872, 8.845, 14.765], [9.268, 4.954, 12.443], [6.388, 6.367, 6.372], [1.602, 9.706, 17.03], [8.786, 3.986, 8.964], [4.925, 8.612, 6.45], [10.209, 4.78, 8.787], [4.45, 1.598, 8.941], [5.206, 7.167, 7.133], [4.698, 0.355, 12.538], [5.641, 7.363, 8.698], [8.546, 9.056, 5.532], [1.403, 8.582, 13.187], [4.771, 2.083, 7.428], [7.656, 3.997, 5.837], [0.963, 5.249, 9.655], [1.164, 9.407, 5.694], [3.706, 4.853, 8.028], [9.131, 0.048, 5.935], [4.858, 4.952, 9.199], [3.899, 6.18, 7.092], [8.923, 3.393, 10.502], [9.299, 10.493, 7.564], [8.884, 5.883, 13.684], [4.58, 8.302, 12.661], [2.215, 9.939, 12.919], [9.624, 7.906, 7.651], [1.263, 2.294, 13.874], [0.161, 8.481, 12.18], [3.099, 0.61, 12.265], [4.97, 9.699, 10.285], [0.422, 7.996, 5.286], [2.828, 0.588, 10.657], [6.431, 6.467, 10.971], [5.18, 6.383, 9.942], [3.931, 3.467, 7.196], [6.352, 2.299, 7.296], [4.395, 0.877, 6.385], [0.125, 0.099, 5.228], [2.744, 9.601, 5.435], [0.945, 1.058, 14.914], [0.753, 10.168, 15.738], [9.46, 7.758, 6.016], [6.462, 6.504, 16.487], [7.792, 2.586, 6.642], [8.871, 6.288, 5.795], [7.796, 6.953, 13.178], [9.092, 0.628, 11.674], [8.76, 7.538, 10.746], [8.246, 1.367, 5.653], [5.314, 9.476, 11.862], [8.867, 2.793, 7.853], [0.041, 2.717, 12.878], [2.251, 5.004, 8.727], [7.91, 5.144, 8.177], [3.809, 6.858, 12.487], [3.472, 9.816, 8.208], [10.467, 9.277, 9.702], [2.019, 2.56, 19.467], [2.991, 7.78, 19.117], [1.471, 9.508, 24.769], [5.67, 9.448, 20.889], [8.445, 9.62, 20.929], [8.717, 1.37, 18.982], [6.0, 4.252, 19.131], [6.713, 6.01, 24.772], [3.151, 9.55, 21.009], [3.192, 4.281, 19.164], [1.785, 7.758, 22.952], [9.529, 9.513, 24.719], [9.525, 6.018, 24.726], [0.494, 2.505, 20.937], [8.412, 5.937, 21.06], [5.566, 0.761, 24.34], [4.316, 4.268, 22.759], [8.158, 6.014, 23.25], [5.661, 2.518, 20.995], [4.443, 7.787, 20.612], [4.316, 0.761, 22.754], [7.041, 4.263, 22.956], [7.075, 6.006, 19.489], [7.04, 0.762, 22.956], [3.162, 6.028, 21.075], [4.272, 6.02, 24.717], [5.68, 6.036, 20.92], [1.564, 3.634, 14.852], [5.57, 4.262, 24.344], [4.608, 0.713, 20.663], [7.04, 7.762, 22.958], [4.568, 4.279, 20.665], [1.789, 0.761, 22.952], [9.568, 0.762, 22.766], [9.527, 2.512, 24.721], [6.714, 9.512, 24.772], [1.786, 4.264, 22.946], [2.904, 9.51, 23.236], [4.272, 9.513, 24.709], [9.864, 0.811, 20.559], [2.01, 9.679, 19.057], [0.323, 0.76, 24.347], [9.567, 4.264, 22.767], [5.565, 7.761, 24.344], [0.484, 5.991, 20.899], [0.324, 4.261, 24.347], [5.882, 7.719, 19.07], [0.321, 7.759, 24.35], [0.484, 7.194, 18.643], [1.47, 6.007, 24.77], [0.433, 9.448, 20.334], [1.47, 2.514, 24.763], [6.061, 8.49, 15.357], [3.185, 2.511, 21.103], [7.106, 2.553, 19.595], [2.906, 6.012, 23.239], [8.156, 9.512, 23.248], [4.273, 2.513, 24.708], [9.817, 4.242, 20.691], [6.714, 2.512, 24.768], [6.149, 0.756, 19.204], [0.725, 1.047, 18.902], [8.158, 2.512, 23.246], [9.848, 7.683, 20.473], [2.905, 2.513, 23.234], [8.511, 4.144, 19.09], [8.415, 2.538, 21.166], [9.568, 7.759, 22.766], [8.359, 7.66, 19.171], [1.892, 5.934, 19.428], [7.087, 9.374, 19.388], [4.315, 7.76, 22.756], [8.639, 4.261, 15.794], [9.196, 8.299, 16.532], [8.095, 4.85, 14.777], [8.263, 3.098, 16.12], [9.574, 4.823, 16.495], [7.855, 9.818, 17.438], [10.146, 6.484, 14.397], [7.475, 0.824, 10.025], [5.082, 2.374, 15.029], [1.72, 3.884, 16.151], [9.676, 10.468, 16.324], [5.77, 2.572, 14.114], [6.257, 7.494, 15.905], [0.354, 6.853, 16.291], [9.855, 2.718, 17.657], [0.646, 4.157, 19.064], [8.283, 0.726, 10.851], [8.876, 9.476, 16.79], [3.26, 0.816, 19.103], [1.872, 5.086, 16.51], [6.472, 2.744, 13.209], [6.883, 9.037, 11.875], [1.618, 2.9, 16.969]]}, "structure_after_r2SCAN": {"cell_angstrom": [10.5, 10.5, 30.0], "elements": "O O O O Si Si O Si Si Si Si O O Si O O O O Si O O O Si O O O Si Si O Si Si Si Si O O O O Si O O O Si O Si O O O O Si O O O O O O Si Si O Si O O O O O Si O O O O Si O O Hf O O O O O O O O O O O O O O Hf O Hf O Hf O O Hf O O O O O Hf Hf O Hf O O O O O Hf O Hf Hf Hf O Hf O Hf O Hf O O O O O O Hf Hf Hf O Hf O O O Hf Hf Hf O O O O Hf Hf O C O O O O O O O O C O C C Dy Dy O C C O O O O O", "tags": "11100110101111110100100100100100010101110111101110000011010011101010010111211112112221122211221212112121222222211222121212121112221211212112111211111111111111111111111", "positions_angstrom": [[0.898, 4.316, 10.988], [0.785, 6.809, 10.099], [2.353, 7.301, 13.048], [1.158, 9.436, 7.306], [10.282, 9.322, 8.112], [7.462, 7.596, 11.594], [2.559, 2.011, 12.954], [3.871, 9.848, 6.62], [10.008, 3.799, 11.638], [7.702, 5.45, 6.571], [3.909, 0.178, 9.498], [3.901, 6.727, 10.885], [4.488, 5.742, 13.427], [10.331, 8.002, 10.619], [0.782, 8.871, 14.607], [9.162, 4.982, 12.302], [6.388, 6.367, 6.372], [1.473, 9.713, 16.826], [8.786, 3.986, 8.964], [4.925, 8.612, 6.45], [10.205, 4.779, 8.795], [4.45, 1.598, 8.941], [5.206, 7.167, 7.133], [4.707, 0.418, 12.503], [5.641, 7.363, 8.698], [8.546, 9.056, 5.532], [1.451, 8.601, 13.09], [4.771, 2.083, 7.428], [7.656, 3.997, 5.837], [0.964, 5.259, 9.641], [1.164, 9.407, 5.694], [3.706, 4.853, 8.028], [9.131, 0.048, 5.935], [4.85, 4.963, 9.208], [3.899, 6.18, 7.092], [8.907, 3.35, 10.471], [9.299, 10.493, 7.564], [8.866, 5.957, 13.525], [4.641, 8.361, 12.692], [2.248, 9.981, 12.906], [9.624, 7.906, 7.651], [1.23, 2.357, 13.785], [0.211, 8.493, 12.099], [3.112, 0.657, 12.228], [4.935, 9.702, 10.276], [0.422, 7.996, 5.286], [2.808, 0.616, 10.632], [6.473, 6.501, 10.943], [5.191, 6.391, 9.951], [3.931, 3.467, 7.196], [6.352, 2.299, 7.296], [4.395, 0.877, 6.385], [0.125, 0.099, 5.228], [2.744, 9.601, 5.435], [0.848, 1.136, 14.823], [0.636, 10.2, 15.547], [9.46, 7.758, 6.016], [6.664, 6.077, 16.792], [7.792, 2.586, 6.642], [8.871, 6.288, 5.795], [7.85, 7.108, 13.095], [9.017, 0.638, 11.589], [8.776, 7.598, 10.657], [8.246, 1.367, 5.653], [5.317, 9.524, 11.842], [8.867, 2.793, 7.853], [-0.018, 2.757, 12.833], [2.251, 5.004, 8.727], [7.91, 5.144, 8.177], [3.911, 6.878, 12.567], [3.472, 9.816, 8.208], [10.508, 9.319, 9.689], [1.905, 2.6, 19.155], [2.857, 7.819, 18.811], [1.347, 9.561, 24.44], [5.542, 9.497, 20.564], [8.3, 9.695, 20.62], [8.589, 1.374, 18.659], [5.889, 4.287, 18.841], [6.589, 6.063, 24.443], [3.027, 9.599, 20.704], [3.085, 4.322, 18.878], [1.661, 7.81, 22.623], [9.404, 9.566, 24.39], [9.401, 6.07, 24.397], [0.364, 2.55, 20.62], [8.294, 5.967, 20.711], [5.442, 0.813, 24.011], [4.192, 4.32, 22.43], [8.034, 6.066, 22.921], [5.553, 2.558, 20.68], [4.323, 7.83, 20.276], [4.191, 0.813, 22.425], [6.917, 4.315, 22.627], [6.945, 6.062, 19.125], [6.916, 0.814, 22.627], [3.044, 6.076, 20.756], [4.147, 6.073, 24.388], [5.557, 6.104, 20.573], [1.526, 3.715, 14.743], [5.446, 4.314, 24.014], [4.496, 0.772, 20.338], [6.916, 7.815, 22.629], [4.464, 4.326, 20.347], [1.665, 0.813, 22.623], [9.444, 0.814, 22.437], [9.403, 2.564, 24.392], [6.59, 9.565, 24.443], [1.662, 4.317, 22.617], [2.779, 9.562, 22.907], [4.148, 9.566, 24.38], [9.729, 0.85, 20.248], [1.882, 9.726, 18.821], [0.199, 0.812, 24.018], [9.443, 4.317, 22.438], [5.441, 7.814, 24.015], [0.37, 6.03, 20.604], [0.2, 4.313, 24.018], [5.74, 7.79, 18.728], [0.197, 7.812, 24.021], [0.341, 7.242, 18.374], [1.346, 6.059, 24.441], [0.3, 9.483, 20.076], [1.346, 2.566, 24.434], [5.778, 7.782, 15.493], [3.078, 2.558, 20.789], [6.984, 2.586, 19.263], [2.782, 6.064, 22.91], [8.032, 9.565, 22.919], [4.149, 2.565, 24.379], [9.689, 4.287, 20.365], [6.59, 2.564, 24.438], [6.012, 0.803, 18.875], [0.606, 1.067, 18.623], [8.034, 2.564, 22.917], [9.725, 7.712, 20.163], [2.781, 2.566, 22.905], [8.414, 4.128, 18.746], [8.285, 2.577, 20.84], [9.444, 7.811, 22.437], [8.224, 7.733, 18.88], [1.766, 5.96, 19.118], [6.957, 9.435, 19.063], [4.191, 7.813, 22.427], [8.6, 4.343, 15.587], [9.044, 8.256, 16.222], [8.02, 5.014, 14.642], [8.21, 3.165, 15.845], [9.568, 4.85, 16.277], [7.669, 9.786, 17.071], [10.208, 6.44, 14.179], [7.418, 0.855, 9.922], [4.762, 3.357, 14.97], [1.698, 3.95, 16.034], [9.538, 10.434, 16.063], [5.339, 3.414, 13.959], [6.21, 6.937, 16.125], [0.363, 6.95, 16.044], [9.769, 2.734, 17.374], [0.526, 4.205, 18.774], [8.217, 0.745, 10.753], [8.719, 9.435, 16.469], [3.141, 0.859, 18.805], [1.827, 5.15, 16.416], [5.967, 3.344, 12.987], [6.895, 9.12, 11.784], [1.619, 2.94, 16.826]]}, "notes_on_the_results": {"known_limit": "Where our DFT code holds a lanthanide's 4f shell in the core, it uses pslibrary's PAW files with an added f projector. That projector was set by agreement with VASP, so a repeat in VASP isn't wholly independent. "}, "run_times": ["melt and quench of 2 cells with the learned potential PET-MAD, 64 runs (167 atoms): 2,157 to 5,094 s each on 4 vCPUs (AMD EPYC, Intel Xeon).", "r²SCAN relaxation in our DFT code, 122 runs (167 atoms): 182 to 1,385 s each on 16 vCPUs (AMD EPYC, Intel Xeon).", "HSE06 single point in our DFT code, 4 runs (167 atoms): 470 to 719 s each on 16 vCPUs (AMD EPYC).", "r²SCAN relaxation in our DFT code (167 atoms): 643 s on 16 vCPUs (AMD EPYC)."]}